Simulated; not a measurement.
{"formula": "(NH4)6Sb4(SO4)3F12", "space_group": "P3", "property": "relaxed structure and ground state", "method": {"name": "r²SCAN+D3", "program": "dft", "in_general": "The crystal is relaxed with density functional theory in a plane-wave PAW code, using r²SCAN+D3, with spin. That is r²SCAN, a meta-GGA functional, with the D3(BJ) correction for dispersion forces. DFT starts from a learned potential's guess (PET-MAD or PET-OMat) where that lies near the starting structure, and from the starting structure too where the guess goes far. A few collinear magnetic orders are tried wherever a moment survives, and the relaxation keeps the starting symmetry unless such an order lowers it. All this is at 0 K, for perfectly ordered crystals, without zero-point energy, spin–orbit coupling or a Hubbard U. D3 adds an attraction between pairs of atoms, whose strength goes by their elements and their numbers of neighbours. It is used with Becke–Johnson damping and without its three-body term. D4 has one, but its pair terms differ too, since they depend on charges and have other fitted numbers. In the binding between layers, chains or molecules, that difference outweighed the triples in about half of 38 crystals that we compared. For some elements the pairs' strength can change abruptly with the number of neighbours, which put steps of up to 75 meV per atom in the energies of their measured crystals as we scaled the cells. Such steps turned up with Cr, Mn, Fe, Co, Ni, Ge, Mo, Tc, Ru, Pd, In, Sn, W, Re, Tl and Pb, though seldom with some of them."}, "structure": {"cell": {"a": 16.867, "c": 7.437}, "sites": [["N", "3d", 0.0212, 0.2656, 0], ["N", "3d", 0.0566, 0.4894, 0.7046], ["N", "3d", 0.1341, 0.7409, 0.4781], ["N", "3d", 0.266, 0.2345, 0.7819], ["N", "3d", 0.3884, 0.1195, 0.354], ["N", "3d", 0.4592, 0.3929, 0.1517], ["H", "3d", 0.0018, 0.5623, 0.169], ["H", "3d", -0.0227, 0.2038, 0.059], ["H", "3d", 0.0282, 0.794, 0.7589], ["H", "3d", 0.0419, 0.2547, 0.8771], ["H", "3d", 0.0429, 0.4799, 0.5685], ["H", "3d", 0.1174, 0.6834, 0.4038], ["H", "3d", 0.0772, 0.5553, 0.7419], ["H", "3d", 0.0778, 0.2995, 0.0802], ["H", "3d", 0.1061, 0.4732, 0.735], ["H", "3d", 0.0913, 0.7659, 0.4469], ["H", "3d", 0.2002, 0.7886, 0.4474], ["H", "3d", 0.1302, 0.7255, 0.6115], ["H", "3d", 0.2585, 0.1732, 0.7399], ["H", "3d", 0.2807, 0.2435, 0.9174], ["H", "3d", 0.3139, 0.0102, 0.9858], ["H", "3d", 0.3183, 0.286, 0.7087], ["H", "3d", 0.3324, 0.1186, 0.2988], ["H", "3d", 0.3911, 0.0619, 0.3189], ["H", "3d", 0.4033, 0.3291, 0.172], ["H", "3d", 0.3844, 0.1213, 0.4911], ["H", "3d", 0.4473, 0.1757, 0.3116], ["H", "3d", 0.4481, 0.0021, 0.7715], ["H", "3d", 0.5092, 0.4066, 0.2453], ["H", "3d", 0.4837, 0.3978, 0.0237], ["Sb", "1a", 0, 0, 0.0046], ["Sb", "1b", "1/3", "2/3", 0.4807], ["Sb", "1c", "2/3", "1/3", 0.3907], ["Sb", "3d", 0.0199, 0.1541, 0.5058], ["Sb", "3d", 0.2251, 0.7316, 0.9781], ["Sb", "3d", 0.5007, 0.2012, 0.8701], ["S", "3d", 0.121, 0.5129, 0.2522], ["S", "3d", 0.1966, 0.1767, 0.2328], ["S", "3d", 0.4956, 0.3639, 0.605], ["O", "3d", 0.0172, 0.8192, 0.4204], ["O", "3d", 0.043, 0.881, 0.1182], ["O", "3d", 0.0322, 0.4494, 0.3326], ["O", "3d", 0.1272, 0.483, 0.0662], ["O", "3d", 0.1306, 0.6057, 0.2402], ["O", "3d", 0.2026, 0.0908, 0.2399], ["O", "3d", 0.1963, 0.5168, 0.3621], ["O", "3d", 0.2826, 0.2518, 0.1643], ["O", "3d", 0.4147, 0.37, 0.5566], ["O", "3d", 0.4713, 0.2656, 0.6122], ["O", "3d", 0.5296, 0.4047, 0.7866], ["O", "3d", 0.5698, 0.412, 0.4709], ["F", "3d", 0.0559, 0.2663, 0.3761], ["F", "3d", 0.1026, 0.6624, 0.859], ["F", "3d", 0.1035, 0.0334, 0.839], ["F", "3d", 0.1019, 0.236, 0.6975], ["F", "3d", 0.1695, 0.7873, 0.1157], ["F", "3d", 0.1804, 0.4287, 0.785], ["F", "3d", 0.2366, 0.6558, 0.6462], ["F", "3d", 0.2482, 0.0734, 0.6199], ["F", "3d", 0.3958, 0.2047, 0.9709], ["F", "3d", 0.4166, 0.0993, 0.719], ["F", "3d", 0.4633, 0.0975, 0.0394], ["F", "3d", 0.5608, 0.2755, 0.2257]], "relaxed_in": "r²SCAN+D3", "starting_structure": "one from the Crystallography Open Database (Waskowska and Lis, Acta Crystallographica C (39,1983-), 1988), to which we added H by geometry, and in which we moved one misplaced Sb site", "before_relaxation": {"space_group": "P3", "cell": {"a": 17.07, "c": 7.515}, "sites": [["N", "3d", 0.0291, 0.2685, 0], ["N", "3d", 0.0606, 0.4868, 0.6887], ["N", "3d", 0.131, 0.7407, 0.4645], ["N", "3d", 0.2683, 0.2304, 0.7914], ["N", "3d", 0.3896, 0.12, 0.3543], ["N", "3d", 0.4556, 0.3905, 0.1487], ["H", "3d", 0.0015, 0.5717, 0.1552], ["H", "3d", 0.0134, 0.2389, 0.1181], ["H", "3d", 0.0231, 0.7862, 0.7935], ["H", "3d", 0.0321, 0.2271, 0.9116], ["H", "3d", 0.0649, 0.4764, 0.5604], ["H", "3d", 0.0701, 0.6901, 0.4951], ["H", "3d", 0.0831, 0.5519, 0.7094], ["H", "3d", 0.0885, 0.3248, 0.0068], ["H", "3d", 0.0976, 0.4678, 0.7576], ["H", "3d", 0.1286, 0.7973, 0.4541], ["H", "3d", 0.1507, 0.7278, 0.3498], ["H", "3d", 0.1744, 0.7477, 0.559], ["H", "3d", 0.2539, 0.1733, 0.7308], ["H", "3d", 0.288, 0.2295, 0.9149], ["H", "3d", 0.3011, 0.0178, 0.9634], ["H", "3d", 0.3174, 0.2821, 0.7264], ["H", "3d", 0.3272, 0.1076, 0.3327], ["H", "3d", 0.391, 0.0629, 0.3463], ["H", "3d", 0.4074, 0.3271, 0.1287], ["H", "3d", 0.4094, 0.1465, 0.4744], ["H", "3d", 0.4307, 0.1632, 0.2639], ["H", "3d", 0.4545, 0.0033, 0.7273], ["H", "3d", 0.4872, 0.3947, 0.2617], ["H", "3d", 0.4993, 0.4105, 0.0491], ["Sb", "1a", 0, 0, 0.0077], ["Sb", "1b", "1/3", "2/3", 0.4666], ["Sb", "1c", "2/3", "1/3", 0.3711], ["Sb", "3d", 0.0239, 0.1556, 0.514], ["Sb", "3d", 0.2175, 0.7233, 0.9621], ["Sb", "3d", 0.5045, 0.199, 0.8701], ["S", "3d", 0.1272, 0.5138, 0.2346], ["S", "3d", 0.1971, 0.1687, 0.2434], ["S", "3d", 0.4978, 0.3628, 0.6027], ["O", "3d", 0.0105, 0.8224, 0.4264], ["O", "3d", 0.0339, 0.8732, 0.1232], ["O", "3d", 0.0396, 0.4502, 0.3115], ["O", "3d", 0.1317, 0.4834, 0.0532], ["O", "3d", 0.1349, 0.6034, 0.2238], ["O", "3d", 0.1972, 0.0808, 0.2483], ["O", "3d", 0.2011, 0.5183, 0.3431], ["O", "3d", 0.2824, 0.2392, 0.1832], ["O", "3d", 0.4187, 0.3699, 0.5562], ["O", "3d", 0.4739, 0.2661, 0.6073], ["O", "3d", 0.5281, 0.4014, 0.783], ["O", "3d", 0.5714, 0.4124, 0.4723], ["F", "3d", 0.063, 0.2652, 0.3803], ["F", "3d", 0.0971, 0.6531, 0.8515], ["F", "3d", 0.1016, 0.0297, 0.8492], ["F", "3d", 0.1081, 0.2343, 0.6973], ["F", "3d", 0.163, 0.7776, 0.0988], ["F", "3d", 0.189, 0.4282, 0.776], ["F", "3d", 0.2374, 0.6546, 0.6256], ["F", "3d", 0.2452, 0.0628, 0.6238], ["F", "3d", 0.4, 0.2003, 0.9679], ["F", "3d", 0.4201, 0.0981, 0.7242], ["F", "3d", 0.4756, 0.1054, 0.0465], ["F", "3d", 0.5625, 0.282, 0.2136]]}}, "values": {"volume_Å3_per_atom": 10.01, "density_g_per_cm3": 3.02, "formation_energy_eV_per_atom": -1.337, "band_gap_eV": 4.63, "least_direct_gap_eV": 4.63, "magnetic_order": "none"}, "notes_on_the_results": {"notes": ["Relaxed (NH₄)₆Sb₄(SO₄)₃F₁₂: space group P3, 183 atoms in the primitive cell, 10.01 Å³ per atom, 3.02 g/cm³", "Neighbours: N1, N2, N3, N4, N5 and N6 have 4 H at 1.02 to 1.03 Å. H1, H2, H5, H6, H10, H14, H16, H18, H19, H23 and H24 have 1 N at 1.02 to 1.03 Å, and face 1 O at 1.79 to 1.99 Å (N–H···O 151 to 179°). H3, H4, H7, H9, H13, H20, H21 and H22 have 1 N at 1.02 to 1.03 Å, and face 1 F at 1.79 to 2.00 Å (N–H···F 131 to 176°). H8, H12 and H15 have 1 N at 1.02 Å, and face 1 F at 2.00 to 2.23 Å (N–H···F 152 to 166°). H11 and H17 have 1 N at 1.02 Å, and face 1 O at 2.02 to 2.04 Å (N–H···O 143 to 165°). Sb1, Sb2 and Sb3 have 3 F at 1.97 to 1.98 Å and 3 O at 2.58 to 2.64 Å [SbF₃ trigonal pyramid]. Sb4 has 4 F (3 at 1.93 to 1.99 and 1 at 2.77 Å) and 2 O at 2.51 and 2.56 Å [SbF₃ trigonal pyramid]. Sb5 has 4 F (3 at 1.92 to 2.00 and 1 at 2.83 Å) and 2 O at 2.39 and 2.73 Å [1 more O at 3.20 Å]. Sb6 has 3 F (2 at 1.95 and 1 at 1.98 Å) and 2 O at 2.38 and 2.58 Å. S1, S2 and S3 have 4 O at 1.46 to 1.50 Å. O1, O2, O4, O6, O7, O10, O11 and O12 have 1 S at 1.47 to 1.50 Å and 1 Sb at 2.38 to 2.64 Å (S–O–Sb 116 to 124°). O3, O8 and O9 have 1 S at 1.46 Å. O5 has 1 S at 1.49 Å and 1 Sb at 2.73 Å (S–O–Sb 125°). F1, F5, F9 and F11 have 1 Sb at 1.92 to 1.98 Å. F2, F6, F8, F10 and F12 have 1 H at 1.79 to 1.92 Å on another atom and 1 Sb at 1.95 to 2.00 Å. F3 and F7 have 2 Sb (1 at 1.97 to 1.98 and 1 at 2.77 to 2.83 Å) (138° apart). F4 has 2 H at 1.80 and 1.83 Å on other atoms and 1 Sb at 1.99 Å.", "The strongest bonds, judged by their lengths, form separate Sb₄S₃O₁₂F₁₂, Sb₃S₃O₁₂F₉, NH₄ and SbF₃ groups, and the shortest contact between those is H–O at 1.79 Å. Between atoms other than H it is Sb–O at 2.64 Å.", "DFT ends in this structure both from the starting structure and from a learned potential's guess.", "Formation energy: −1.337 eV per atom, from N₂ molecules, H₂ molecules, rhombohedral Sb (space group R-3m), orthorhombic S₈ (space group Fddd), O₂ molecules and F₂ molecules.", "Magnetism: no moments survive from a start with parallel spins.", "Band gap (r²SCAN+D3): 4.63 eV, direct, at Γ."]}, "run_times": {"this_calculation": ["The learned potential PET-MAD, first guess at the structure, which DFT may not use (183 atoms): 2.9 min on 4 vCPUs (Intel Xeon).", "r²SCAN+D3 single point, 2 runs (183 atoms, 9 k-points, spin-polarised): 49 to 94 s each on 16 vCPUs.", "r²SCAN+D3 relaxation, 3 runs (183 atoms): from 67 s (24 k-points, 2 steps) to 2.0 min (9 k-points, 15 steps) on 16 vCPUs (AMD EPYC), summing to 5.2 min.", "r²SCAN+D3 single point with band energies, 2 runs (183 atoms, 9 k-points): 93 s (bands at 19 k-points) and 3.0 min (bands at 26 k-points) on 16 vCPUs (AMD EPYC).", "s-dftd3, D3 dispersion energies at several volumes (183 atoms): 1 s on 4 vCPUs (Intel Xeon).", "Together these used 3.4 vCPU-hours."]}}